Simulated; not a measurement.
{"formula": "La8MgGa2", "space_group": "Immm", "property": "plasma frequency and Fermi velocity", "method": {"name": "r²SCAN", "program": "The DFT code and BoltzTraP2 26.3.1", "known_error": "In our tests on 28 metals, its plasma frequencies missed the measured ones by 13% in the median and were mostly too high, most of all in the magnets Fe and FeSn, at 1.7 and 2.6 times the measured."}, "notes": ["BoltzTraP2 interpolated the bands from 1874 irreducible k-points. The sums over the Fermi surface are at 300 K, without spin–orbit coupling. The plasma frequency is Drude's, unscreened. All electrons are taken to have one mean free path λ, which isn't calculated. Correlations that make electrons heavier are left out."], "structure": {"cell": {"a": 5.029, "b": 8.997, "c": 15.369}, "sites": [["La", "4g", 0, 0.336, 0], ["La", "4i", 0, 0, 0.1565], ["La", "8l", 0, 0.2195, 0.3426], ["Mg", "2b", 0, 0.5, 0.5], ["Ga", "4j", 0.5, 0, 0.3034]], "relaxed_in": "r²SCAN", "starting_structure": "a calculated one from the Alexandria database"}, "values": {"plasma_frequency_eV": 2.38, "rms_fermi_velocity_1e5_m_per_s": 2.31, "resistivity_times_mean_free_path_1e-16_ohm_m2": 22.1, "lowest_plasma_frequency_eV": 2.26, "highest_plasma_frequency_eV": 2.44, "resistivity_times_mean_free_path_along_best_axis_1e-16_ohm_m2": 20.4, "resistivity_times_mean_free_path_along_worst_axis_1e-16_ohm_m2": 25.0}, "ground_state": {"method": "r²SCAN", "program": "dft", "energy_above_hull_meV_per_atom": 73, "magnetic_order": "none"}, "notes_on_the_results": {"notes": ["The plasma frequency is 2.44 eV along c, 2.43 along b and 2.26 along a, with a root mean square of 2.38. On their own k-mesh, these sums have 1.28 states per eV and atom at the Fermi level.", "The resistivity times λ is 20.4 × 10⁻¹⁶ Ω m² along c, 21.3 along b and 25.0 along a, with a harmonic mean of 22.1."]}, "run_times": {"this_property": ["r²SCAN single point with band energies, 9 runs (11 atoms, 135 k-points): from 21 s (bands at 112 k-points) to 1.9 min (bands at 1,874 k-points) on 16 vCPUs, summing to 5.7 min.", "BoltzTraP2, band interpolation and Boltzmann transport, 5 runs (11 atoms): from 3 s (10 bands, 50 irreducible k-points) to 23 s (11 bands, 1,874 irreducible k-points) on 4 vCPUs (AMD EPYC), summing to 39 s.", "Together these used 94 vCPU-minutes."]}}